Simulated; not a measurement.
{"material": "ScSi on ZnTe(001)", "family": "semiconductors under one contact", "design": {"semiconductor": "ZnTe", "face": "(001)", "contact": "ScSi"}, "name": "ScSi on ZnTe(001)", "semiconductor": "ZnTe", "semiconductor_face": "(001)", "contact": "ScSi", "contact_structure": "CrB type", "contact_space_group": "Cmcm", "spin": "none, so any magnetic order is left out", "terminating_element": null, "segregated_element": null, "method": "Periodic cells of alternating semiconductor and contact, each with two interfaces and its own orientation of the contact, which takes the strain. The learned potential PET-MAD chose each cell's endings and arrangement. Our DFT code then relaxed all but the semiconductor's middle in r²SCAN (PAW, 480 eV). A barrier joins r²SCAN's Fermi level to the bulk's HSE06 band edges through the electrostatic potential in that middle, with spin–orbit coupling in the valence edge. It and the interface energy are means of the cell's two interfaces. The interface energy is against the bulk semiconductor and the strained contact, whose strain energy is the learned potential's, at the chemical potentials given, which are in the middle of any range that is left free, and against the pure element for any added atoms. That with no reservoir has each cell at the potentials that favour it least, of those that the two crystals allow. A relaxation has settled once its forces are under 0.12 eV/Å and the next step promises under 0.03 eV, or once they are under 0.35 eV/Å and two steps have gained under 0.03 eV.", "check_against_measurements": {"summary": "The calculated electron barriers were compared with 84 published values, for cleanly laid metals and a few silicides on 16 semiconductors, and their difference between two semiconductors under one contact was 0.42 eV off (root mean square), or 0.38 eV without two partly finished cases. Diamond, SiC, GaN and ZnO were then set aside, as their barriers had been 0.6 to 1.2 eV off in separate checks of changing the contact, and on the other eleven it was 0.30 eV off, against 0.58 eV for predicting none, with barriers that were 0.16 eV too low on average, and nearly 0.4 eV on ZnS, ZnTe and CdTe. The difference between two contacts on one III–V crystal was worse than predicting none, and so was that between two nitrides or other such compounds on Si or Ge. On Ge, counting a later comparison, six of the seven contacts that were calculated under 0.35 eV measure 0.49 to 0.60. The ordered alloys, InAs, GaSb, AlSb, AlP, BP, BAs, BeTe, CdSe, the polar faces of CdS, compound contacts on any of these but Si and Ge, hole barriers, interface energies and the effect of changing the face are unchecked.", "properties": {"electron barrier": {"bar": "missed, with an error in a change of 0.42 eV, against a bar of 0.40 and 1.50 for predicting no change, once two partly finished cases are counted", "least_change_taken_as_resolved": "0.45 eV"}}, "failed": {"a barrier's change between two contacts on one III–V crystal": "an error in a change of 0.22 eV, against a bar of 0.40 and 0.17 for predicting no change", "a barrier's change between two nitrides or other such compounds on Si or Ge": "an error in a change of 0.36 eV, against a bar of 0.40 and 0.26 for predicting no change"}}, "notes": ["every interface is clean and at 0 K; the search lets the outer 3 to 4 Å of each crystal mix, which for a reactive metal can take up most or all of the contact, as that may be only 11 Å thick", "the search is short and can miss the lowest arrangement, and the barriers have no image lowering or band bending", "the k-mesh is shifted to leave out the zone's centre, so states at a band's very edge aren't sampled; a negative barrier means that the Fermi level lies in the band, and its size is rough", "VASP supplied the band edges' small steps from the k-mesh to the true extrema, and the spin–orbit shift"], "caution": "Some of these results are doubtful; see the notes after them.", "electron_barrier_eV": 0.95, "hole_barrier_eV": 1.01, "hse06_band_gap_eV": 1.96, "interface_energy_J_per_m2": -0.42, "interface_energy_with_no_reservoir_J_per_m2": 0.8, "values_are": "means over the cells", "cells_without_a_result": 0, "barrier_standard_error_eV": 0.29, "barrier_standard_error_is": "from the difference between a cell's two interfaces", "chemical_potentials_against_the_elements_eV": {"Zn": -0.57, "Te": -0.57, "Sc": -0.89, "Si": -0.89}, "cells": [{"contact_face": "(010)", "contact_strains_percent": [5.6, -3.1], "area_angstrom2": 74.8, "formula": "Sc29Si20Te34Zn28", "electron_barrier_eV": 0.95, "hole_barrier_eV": 1.01, "interface_energy_J_per_m2": -0.42, "rough_electron_barriers_at_the_semiconductors_upper_and_lower_faces_from_the_field_in_its_middle_eV": [1.24, 0.66], "k_mesh": [4, 4, 1], "largest_force_eV_per_angstrom": 0.057, "relaxation_settled": true, "thickest_mixed_layer_angstrom": 0.0, "contact_atoms": 49, "contact_atoms_over_3.6_angstrom_from_the_semiconductors": 30, "structure_from_the_learned_potential": {"lattice_angstrom": [[8.647, 0.0, 0.0], [0.0, 8.647, 0.0], [3.489, -0.605, 36.347]], "species": ["Si", "Si", "Si", "Si", "Si", "Sc", "Sc", "Sc", "Sc", "Sc", "Sc", "Sc", "Sc", "Sc", "Te", "Te", "Te", "Te", "Te", "Zn", "Zn", "Zn", "Zn", "Te", "Te", "Te", "Te", "Zn", "Zn", "Zn", "Zn", "Te", "Te", "Te", "Te", "Zn", "Zn", "Zn", "Zn", "Te", "Te", "Te", "Te", "Zn", "Zn", "Zn", "Zn", "Te", "Te", "Te", "Te", "Zn", "Zn", "Zn", "Zn", "Te", "Te", "Te", "Te", "Zn", "Zn", "Zn", "Zn", "Te", "Te", "Te", "Te", "Zn", "Zn", "Zn", "Zn", "Te", "Te", "Te", "Te", "Te", "Sc", "Sc", "Sc", "Sc", "Sc", "Sc", "Sc", "Sc", "Sc", "Sc", "Si", "Si", "Si", "Si", "Si", "Si", "Si", "Si", "Si", "Si", "Sc", "Sc", "Sc", "Sc", "Sc", "Sc", "Sc", "Sc", "Sc", "Sc", "Si", "Si", "Si", "Si", "Si"], "cartesian_positions_angstrom": [[8.204, 0.981, -14.146], [4.739, 7.898, -14.04], [1.284, 6.163, -14.02], [2.997, 2.689, -14.025], [6.473, 4.45, -13.971], [0.412, 3.568, -13.48], [5.597, 1.834, -13.47], [3.877, 5.296, -13.465], [7.345, 7.057, -13.462], [2.14, 0.101, -13.427], [4.694, 7.886, -11.384], [1.247, 6.178, -11.344], [3.059, 2.658, -11.344], [6.491, 4.455, -11.157], [5.684, 1.759, -10.562], [0.47, 3.523, -10.593], [7.326, 7.186, -10.529], [3.817, 5.286, -10.507], [2.127, 0.125, -10.218], [-0.001, 8.452, -8.373], [4.213, 0.21, -8.354], [7.718, 4.19, -8.315], [5.31, 4.492, -8.278], [4.357, 6.626, -6.911], [4.294, 2.351, -6.892], [0.032, 6.316, -6.891], [-0.043, 2.034, -6.95], [6.486, 2.162, -5.35], [6.486, 6.486, -5.35], [2.162, 2.162, -5.35], [2.162, 6.486, -5.35], [6.486, 4.324, -3.822], [6.486, 8.647, -3.822], [2.162, 4.324, -3.822], [2.162, 8.647, -3.822], [0.0, 0.0, -2.293], [0.0, 4.324, -2.293], [4.324, 0.0, -2.293], [4.324, 4.324, -2.293], [0.0, 2.162, -0.764], [0.0, 6.486, -0.764], [4.324, 2.162, -0.764], [4.324, 6.486, -0.764], [2.162, 6.486, 0.764], [2.162, 2.162, 0.764], [6.486, 6.486, 0.764], [6.486, 2.162, 0.764], [2.162, 8.647, 2.293], [2.162, 4.324, 2.293], [6.486, 8.647, 2.293], [6.486, 4.324, 2.293], [4.324, 4.324, 3.822], [4.324, 0.0, 3.822], [8.647, 4.324, 3.822], [8.647, 0.0, 3.822], [4.324, 6.486, 5.35], [4.324, 2.162, 5.35], [8.647, 6.486, 5.35], [8.647, 2.162, 5.35], [6.484, 2.16, 6.907], [6.483, 6.481, 6.922], [2.162, 2.159, 6.857], [2.165, 6.483, 6.845], [2.146, 8.631, 8.372], [2.194, 4.336, 8.373], [6.592, 4.312, 8.499], [6.362, 0.003, 8.499], [0.142, 3.197, 9.658], [8.607, 0.795, 9.676], [4.184, 1.141, 9.68], [4.361, 3.553, 9.739], [8.259, 7.311, 12.076], [4.741, 5.552, 12.081], [3.061, 0.322, 12.228], [1.291, 3.881, 12.236], [6.51, 2.106, 12.269], [3.897, 2.952, 13.003], [0.463, 1.25, 13.034], [7.335, 4.738, 13.092], [5.671, 8.127, 13.088], [2.174, 6.428, 13.115], [8.235, 7.29, 15.16], [4.767, 5.556, 15.16], [3.058, 0.365, 15.201], [1.297, 3.837, 15.205], [6.501, 2.101, 15.208], [3.901, 2.972, 15.748], [0.456, 1.235, 15.758], [7.359, 4.706, 15.778], [5.649, 8.144, 15.772], [2.18, 6.424, 15.783], [3.914, 7.282, 17.343], [7.375, 0.366, 17.342], [5.626, 3.838, 17.344], [2.179, 2.102, 17.336], [0.442, 5.566, 17.353], [4.777, 1.236, 17.959], [8.226, 2.969, 17.978], [6.503, 6.424, 17.975], [3.036, 4.694, 17.974], [1.317, 8.154, 17.958], [3.917, 7.268, 20.099], [7.368, 0.372, 20.109], [5.628, 3.829, 20.113], [2.168, 2.121, 20.096], [0.446, 5.556, 20.117], [4.77, 1.224, 20.719], [8.232, 2.967, 20.744], [6.501, 6.428, 20.736], [3.032, 4.698, 20.747], [1.321, 8.159, 20.711]]}, "structure_relaxed_in_r2scan": {"lattice_angstrom": [[8.647, 0.0, 0.0], [0.0, 8.647, 0.0], [3.484, -0.603, 36.335]], "species": ["Si", "Si", "Si", "Si", "Si", "Sc", "Sc", "Sc", "Sc", "Sc", "Sc", "Sc", "Sc", "Sc", "Te", "Te", "Te", "Te", "Te", "Zn", "Zn", "Zn", "Zn", "Te", "Te", "Te", "Te", "Zn", "Zn", "Zn", "Zn", "Te", "Te", "Te", "Te", "Zn", "Zn", "Zn", "Zn", "Te", "Te", "Te", "Te", "Zn", "Zn", "Zn", "Zn", "Te", "Te", "Te", "Te", "Zn", "Zn", "Zn", "Zn", "Te", "Te", "Te", "Te", "Zn", "Zn", "Zn", "Zn", "Te", "Te", "Te", "Te", "Zn", "Zn", "Zn", "Zn", "Te", "Te", "Te", "Te", "Te", "Sc", "Sc", "Sc", "Sc", "Sc", "Sc", "Sc", "Sc", "Sc", "Sc", "Si", "Si", "Si", "Si", "Si", "Si", "Si", "Si", "Si", "Si", "Sc", "Sc", "Sc", "Sc", "Sc", "Sc", "Sc", "Sc", "Sc", "Sc", "Si", "Si", "Si", "Si", "Si"], "cartesian_positions_angstrom": [[8.205, 0.976, -14.073], [4.762, 7.888, -14.022], [1.281, 6.177, -14.016], [2.985, 2.684, -14.002], [6.462, 4.43, -13.958], [0.427, 3.588, -13.472], [5.562, 1.812, -13.463], [3.863, 5.284, -13.456], [7.338, 7.032, -13.461], [2.173, 0.112, -13.431], [4.714, 7.867, -11.37], [1.254, 6.149, -11.348], [3.054, 2.664, -11.345], [6.482, 4.445, -11.153], [5.67, 1.771, -10.532], [0.456, 3.508, -10.575], [7.338, 7.161, -10.519], [3.821, 5.278, -10.483], [2.13, 0.106, -10.22], [0.033, 8.438, -8.384], [4.218, 0.248, -8.391], [7.72, 4.202, -8.339], [5.316, 4.501, -8.276], [4.366, 6.649, -6.914], [4.288, 2.365, -6.883], [0.038, 6.306, -6.878], [-0.055, 2.035, -6.95], [6.486, 2.162, -5.35], [6.486, 6.486, -5.35], [2.162, 2.162, -5.35], [2.162, 6.486, -5.35], [6.486, 4.324, -3.822], [6.486, 8.647, -3.822], [2.162, 4.324, -3.822], [2.162, 8.647, -3.822], [0.0, 0.0, -2.293], [0.0, 4.324, -2.293], [4.324, 0.0, -2.293], [4.324, 4.324, -2.293], [0.0, 2.162, -0.764], [0.0, 6.486, -0.764], [4.324, 2.162, -0.764], [4.324, 6.486, -0.764], [2.162, 6.486, 0.764], [2.162, 2.162, 0.764], [6.486, 6.486, 0.764], [6.486, 2.162, 0.764], [2.162, 8.647, 2.293], [2.162, 4.324, 2.293], [6.486, 8.647, 2.293], [6.486, 4.324, 2.293], [4.324, 4.324, 3.822], [4.324, 0.0, 3.822], [8.647, 4.324, 3.822], [8.647, 0.0, 3.822], [4.324, 6.486, 5.35], [4.324, 2.162, 5.35], [8.647, 6.486, 5.35], [8.647, 2.162, 5.35], [6.484, 2.157, 6.918], [6.484, 6.479, 6.946], [2.163, 2.161, 6.86], [2.163, 6.483, 6.845], [2.153, 8.626, 8.372], [2.187, 4.342, 8.376], [6.605, 4.3, 8.523], [6.353, 0.01, 8.522], [0.163, 3.154, 9.691], [8.625, 0.746, 9.706], [4.164, 1.167, 9.726], [4.344, 3.581, 9.758], [8.258, 7.308, 12.059], [4.732, 5.549, 12.064], [3.062, 0.319, 12.215], [1.284, 3.881, 12.219], [6.503, 2.104, 12.275], [3.896, 2.944, 12.984], [0.456, 1.253, 13.001], [7.324, 4.734, 13.083], [5.672, 8.124, 13.085], [2.168, 6.426, 13.114], [8.232, 7.288, 15.157], [4.768, 5.561, 15.156], [3.051, 0.364, 15.192], [1.294, 3.84, 15.196], [6.493, 2.102, 15.209], [3.896, 2.97, 15.715], [0.45, 1.234, 15.725], [7.35, 4.704, 15.762], [5.644, 8.144, 15.762], [2.174, 6.423, 15.773], [3.904, 7.284, 17.357], [7.366, 0.365, 17.35], [5.627, 3.84, 17.348], [2.174, 2.1, 17.337], [0.443, 5.561, 17.364], [4.776, 1.242, 17.942], [8.218, 2.962, 17.959], [6.503, 6.425, 17.961], [3.038, 4.69, 17.957], [1.304, 8.154, 17.938], [3.913, 7.282, 20.105], [7.362, 0.369, 20.122], [5.638, 3.84, 20.115], [2.164, 2.107, 20.102], [0.436, 5.544, 20.124], [4.752, 1.224, 20.712], [8.236, 2.962, 20.737], [6.495, 6.432, 20.714], [3.03, 4.695, 20.729], [1.32, 8.152, 20.712]]}}], "notes_on_the_results": {"notes": ["in cell 1 the two interfaces together are rich in the semiconductor's anions, as the search could choose among a face's endings and add atoms; a real contact with fewer to draw on could have another barrier", "a negative interface energy may mean that the two crystals gain by reacting, or may come from where a free chemical potential was put in its range. The barrier is that of the arrangements found, and another search could give a different one", "the search could add or remove atoms at the chemical potentials given, as if from a reservoir, and the interface energy includes what that gained; had the two crystals been their only source, with pure elements left over, the same cells would give 0.80 J/m², or less if those elements reacted in turn", "the calculated gap is 0.2 to 0.4 eV narrower than the measured one"]}, "run_times": ["structure search with the learned potential PET-MAD, 2 runs (111 to 114 atoms): 658 to 720 s each on 16 vCPUs (AMD EPYC).", "r²SCAN relaxation in our DFT code (111 atoms): 109 s on 16 vCPUs (Intel Xeon).", "r²SCAN single point in our DFT code (111 atoms): 776 s on 16 vCPUs (AMD EPYC)."]}